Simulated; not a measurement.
{"material": "amorphous SiO₂/largely crystalline HfO₂ with an oxide layer of 75% Dy and 25% Al", "family": "dipole layers between amorphous silica and largely crystalline hafnia", "design": {"dopant": "Dy", "codopant": "Al", "share": 25}, "added_cations_1e14_per_cm2": {"Al": 1.81, "Dy": 5.44}, "method": "Learned potentials made this structure. NEP89 quenched the two films, and PET-MAD relaxed them, and then, with every mass set to 25 u, melted the middle of the stack at 5000 K, held it at 3200 K for 4.5 ps, cooled it to 1400 K in 9 ps and then to 100 K, and relaxed it. r²SCAN in our DFT code at 500 eV (PAW, Γ point, dipole correction) then relaxed it for up to 12 steps, towards 0.12 eV/Å. Atoms tagged 0 stayed where the potentials put them, and those tagged 2 moved as one body. The undoped stacks' and crystalline oxides' values were calculated beforehand in our DFT code, with the same PAW files. A threshold shift is the vacuum step of a blank, which is the same stack with a layer of HfO₂, less this stack's. The learned potential is poor for open 4f shells, so it melted Y in place of Dy, and only the DFT relaxation tells the two apart. There Dy is trivalent, with its 4f electrons held in the core, so their levels are left out of the gap.", "check_against_measurements": "This method missed its check: for six elements, differences between mean shifts were 0.32 V off, where 0.25 was allowed and predicting no change gives 0.44. That supports a large change's direction, and not its size. The other quantities are unchecked. Measured with Al alone, in other stacks: +40 mV for each 10¹⁴/cm² (Suarez-Segovia et al., IEEE Electron Device Letters), and +0.12 V for 0.56 nm of its oxide (Zheng et al., IEEE Transactions on Electron Devices, 2022). Measured with Dy alone, in other stacks: about −0.25 V from a 1 nm cap, of which an unknown share reached the interface (Van Elshocht et al., Journal of Vacuum Science and Technology B 27, 209, 2009).", "limits": "There is no silicon channel, gate metal or fixed charge, and the layer was put at the interface by hand. The potentials have no explicit long-range electrostatics. PET-MAD's energies favour large dipoles more than r²SCAN's do, so it probably exaggerates differences between layers. The slab's free faces can set its gap. The melt's height is fixed by an assumed volume for each oxide, which the added thickness mostly repeats.", "note": "This is one small glass. Its step scatters from glass to glass by 0.6 to 1.2 V, depending on the layer, so only the mean of many is a prediction. A state's shares are as our DFT code divides it among the atoms, and another division would give other shares.", "caution": "Some of these results are doubtful; see the notes after them.", "zero_of_the_shifts": "The blank only adds HfO₂ to HfO₂, which should shift nothing, yet its vacuum step lies 0.26 ± 0.05 V from that of the stack with no layer, for an unknown cause. So the zero of these shifts is unsure by about that much, and those from the blank were mostly more negative than the measured ones.", "threshold_shift_of_all_cells_V": {"mean": -0.287, "standard_error": 0.082, "cells": 128, "mean_from_the_stack_with_no_layer": -0.023}, "r2SCAN": {"vacuum_step_hafnia_less_silica_eV": -0.365, "slab_gap_eV": 4.181, "highest_filled_state_shares": {"Si": 0.0, "O": 0.96, "Hf": 0.03, "Dy": 0.0, "Al": 0.0}, "lowest_empty_state_shares": {"Si": 0.07, "O": 0.62, "Hf": 0.16, "Dy": 0.13, "Al": 0.02}, "threshold_shift_V": -1.567, "largest_force_left_eV_per_angstrom": 0.051, "dopants": {"Al": {"effective_coordination_number": 3.92, "oxygen_bond_angstrom": 1.786, "share_of_its_oxygens_on_Si": 0.25, "share_of_its_oxygens_on_Hf": 0.5}, "Dy": {"effective_coordination_number": 5.39, "oxygen_bond_angstrom": 2.278, "share_of_its_oxygens_on_Si": 0.44, "share_of_its_oxygens_on_Hf": 0.63}}, "Si_O_Si_bridges": 41, "oxygens_on_one_Si": 14, "O_O_bonds": 0}, "structure_from_the_learned_potentials": {"cell_angstrom": [10.5, 10.5, 29.0], "elements": "Si O O O O Si Si O O O Si O Si O O Si Si O Si Si O O O O O O O Si O O Si O O O O O O O Si O Si Si O O Si O Si O O O O Si O O O O Si O O O Si O O Si O O Si O O Si Si Si O Hf Hf O O O O O O O O Hf O Hf O O O O O Hf O Hf O Hf O O O O O Hf Hf O O Hf Hf O O O O O Hf Hf O O O O Hf Hf O O O O Hf Hf O O O O Hf Hf O O Hf Hf O Hf Hf O O O Hf O Dy O O O Dy O Dy O Dy O O Dy O O O Al O O Al Dy", "tags": "00000101101101110010101010110010110000110110010101101101111000011010010022122212111111222121212112212111221211122211112212211211122222211221221111111111111111111111", "positions_angstrom": [[2.89, 8.423, 5.794], [7.888, 6.806, 6.142], [8.286, 2.009, 7.12], [9.665, 8.575, 5.646], [4.387, 8.602, 5.218], [2.564, 10.24, 13.667], [6.776, 9.222, 8.675], [4.202, 3.484, 9.777], [0.957, 4.4, 12.749], [8.072, 8.752, 7.811], [8.604, 0.491, 13.401], [10.455, 5.802, 10.572], [1.938, 3.24, 6.861], [7.265, 10.458, 9.597], [4.845, 7.885, 17.378], [9.168, 5.093, 9.87], [1.843, 8.073, 8.335], [3.144, 2.26, 6.381], [7.602, 6.129, 12.424], [1.388, 6.0, 6.336], [5.985, 1.938, 10.567], [4.971, 0.527, 5.628], [1.421, 10.014, 14.862], [1.742, 9.541, 5.436], [9.556, 3.51, 9.777], [8.966, 5.626, 8.33], [7.993, 5.413, 10.982], [5.323, 6.356, 17.318], [0.643, 9.047, 7.794], [0.4, 2.81, 6.556], [10.471, 2.169, 9.999], [2.182, 4.626, 6.098], [4.097, 7.735, 11.436], [8.848, 6.66, 13.349], [7.006, 9.18, 5.383], [5.868, 2.868, 6.073], [1.496, 6.551, 7.867], [10.315, 5.756, 6.038], [2.533, 8.063, 11.445], [6.158, 8.087, 9.675], [8.16, 8.385, 6.217], [6.623, 0.519, 10.994], [7.581, 0.856, 12.204], [10.125, 0.452, 6.166], [8.85, 5.644, 6.707], [1.535, 2.645, 10.617], [0.329, 9.528, 6.256], [2.031, 8.228, 9.92], [4.987, 1.571, 8.132], [3.182, 1.05, 16.536], [1.615, 6.897, 12.207], [9.874, 1.693, 7.138], [10.138, 1.413, 11.344], [5.594, 9.856, 11.497], [2.157, 7.042, 5.358], [6.603, 7.389, 12.136], [5.618, 8.256, 11.202], [2.452, 5.074, 10.623], [2.037, 9.248, 12.419], [5.635, 9.435, 7.548], [4.702, 1.822, 6.54], [6.578, 3.609, 8.434], [3.113, 8.473, 7.411], [1.19, 5.465, 11.548], [5.496, 0.941, 19.987], [1.97, 3.516, 8.446], [2.623, 3.662, 9.882], [10.328, 1.296, 8.622], [8.047, 4.34, 6.242], [5.482, 2.664, 9.232], [7.188, 3.207, 6.964], [5.518, 9.542, 5.935], [3.497, 2.157, 21.954], [10.496, 0.686, 23.347], [0.071, 6.26, 19.897], [6.992, 2.156, 21.958], [5.241, 4.644, 23.724], [5.247, 7.085, 23.775], [5.239, 7.988, 20.091], [5.248, 9.893, 23.72], [3.806, 2.615, 18.94], [6.59, 3.357, 18.554], [10.26, 4.566, 18.82], [3.506, 0.774, 19.904], [2.273, 7.811, 17.28], [0.084, 2.368, 19.44], [10.493, 4.684, 21.767], [10.491, 7.408, 21.962], [0.002, 9.935, 21.763], [8.911, 8.623, 20.206], [1.749, 9.89, 23.718], [3.361, 7.634, 19.083], [3.494, 4.685, 21.768], [2.604, 4.169, 18.596], [10.494, 2.159, 21.961], [8.164, 4.611, 18.585], [1.349, 0.738, 19.823], [3.495, 7.405, 21.964], [8.742, 4.644, 23.722], [8.455, 6.102, 19.895], [6.999, 7.404, 21.956], [1.119, 1.299, 16.359], [2.099, 4.658, 14.964], [9.608, 8.049, 15.779], [1.749, 1.832, 23.77], [3.497, 0.686, 23.345], [7.213, 1.552, 19.278], [8.74, 7.088, 23.782], [8.478, 4.616, 16.511], [4.256, 5.651, 18.318], [7.472, 8.834, 17.913], [3.501, 9.93, 21.763], [6.995, 5.938, 23.351], [8.743, 3.274, 22.249], [6.912, 1.186, 17.299], [1.615, 8.375, 20.147], [1.653, 3.325, 20.236], [7.803, 0.339, 14.805], [6.994, 0.688, 23.35], [8.744, 8.524, 22.246], [10.325, 7.447, 18.33], [1.742, 4.64, 23.723], [8.748, 9.897, 23.715], [3.057, 4.125, 16.587], [0.745, 2.317, 12.848], [1.744, 8.521, 22.246], [1.241, 2.674, 17.814], [0.437, 10.022, 17.439], [8.652, 3.032, 20.027], [5.242, 1.837, 23.777], [5.244, 3.276, 22.249], [5.248, 8.522, 22.248], [1.738, 7.083, 23.776], [6.995, 9.934, 21.766], [10.49, 5.936, 23.352], [7.188, 7.756, 19.464], [1.048, 6.355, 15.368], [1.745, 3.274, 22.247], [3.492, 5.936, 23.354], [3.516, 9.729, 18.735], [8.742, 1.837, 23.776], [6.996, 4.682, 21.768], [0.1, 9.62, 19.427], [5.881, 3.242, 15.269], [8.0, 6.43, 15.548], [6.833, 6.223, 17.986], [9.633, 1.657, 16.578], [9.497, 9.718, 13.077], [8.02, 2.565, 15.517], [2.054, 5.955, 19.487], [4.889, 2.377, 16.992], [9.167, 0.678, 19.2], [0.089, 8.111, 13.762], [3.925, 9.695, 14.268], [6.833, 5.175, 13.512], [8.67, 10.119, 16.756], [1.192, 2.813, 14.861], [3.742, 4.871, 13.952], [5.673, 5.977, 15.768], [0.612, 7.518, 16.757], [2.357, 1.208, 13.026], [9.432, 1.911, 13.724], [5.388, 4.73, 14.489], [3.519, 9.39, 16.415]]}, "structure_after_r2SCAN": {"cell_angstrom": [10.5, 10.5, 29.0], "elements": "Si O O O O Si Si O O O Si O Si O O Si Si O Si Si O O O O O O O Si O O Si O O O O O O O Si O Si Si O O Si O Si O O O O Si O O O O Si O O O Si O O Si O O Si O O Si Si Si O Hf Hf O O O O O O O O Hf O Hf O O O O O Hf O Hf O Hf O O O O O Hf Hf O O Hf Hf O O O O O Hf Hf O O O O Hf Hf O O O O Hf Hf O O O O Hf Hf O O Hf Hf O Hf Hf O O O Hf O Dy O O O Dy O Dy O Dy O O Dy O O O Al O O Al Dy", "tags": "00000101101101110010101010110010110000110110010101101101111000011010010022122212111111222121212112212111221211122211112212211211122222211221221111111111111111111111", "positions_angstrom": [[2.89, 8.423, 5.794], [7.888, 6.806, 6.142], [8.286, 2.009, 7.12], [9.665, 8.575, 5.646], [4.387, 8.602, 5.218], [2.675, 10.283, 13.567], [6.776, 9.222, 8.675], [4.211, 3.475, 9.772], [0.955, 4.416, 12.684], [8.072, 8.752, 7.811], [8.692, 0.512, 13.337], [10.485, 5.833, 10.524], [1.938, 3.24, 6.861], [7.263, 10.469, 9.573], [4.934, 7.94, 17.229], [9.196, 5.103, 9.858], [1.843, 8.073, 8.335], [3.144, 2.26, 6.381], [7.675, 6.177, 12.378], [1.388, 6.0, 6.336], [6.007, 1.944, 10.565], [4.971, 0.527, 5.628], [1.552, 10.059, 14.776], [1.742, 9.541, 5.436], [9.578, 3.52, 9.768], [8.966, 5.626, 8.33], [8.014, 5.44, 10.939], [5.413, 6.416, 17.197], [0.643, 9.047, 7.794], [0.4, 2.81, 6.556], [10.476, 2.17, 9.996], [2.182, 4.626, 6.098], [4.15, 7.687, 11.401], [8.949, 6.7, 13.254], [7.006, 9.18, 5.383], [5.868, 2.868, 6.073], [1.496, 6.551, 7.867], [10.315, 5.756, 6.038], [2.594, 8.048, 11.421], [6.18, 8.072, 9.655], [8.16, 8.385, 6.217], [6.634, 0.516, 10.981], [7.62, 0.819, 12.165], [10.125, 0.452, 6.166], [8.85, 5.644, 6.707], [1.545, 2.649, 10.6], [0.329, 9.528, 6.256], [2.067, 8.231, 9.906], [4.987, 1.571, 8.132], [3.301, 1.111, 16.473], [1.66, 6.9, 12.171], [9.874, 1.693, 7.138], [10.156, 1.401, 11.324], [5.581, 9.862, 11.443], [2.157, 7.042, 5.358], [6.679, 7.446, 12.114], [5.652, 8.259, 11.184], [2.472, 5.086, 10.58], [2.125, 9.251, 12.366], [5.635, 9.435, 7.548], [4.702, 1.822, 6.54], [6.578, 3.609, 8.434], [3.113, 8.473, 7.411], [1.211, 5.484, 11.504], [5.599, 0.961, 19.74], [1.97, 3.516, 8.446], [2.636, 3.662, 9.874], [10.328, 1.296, 8.622], [8.047, 4.34, 6.242], [5.492, 2.66, 9.234], [7.188, 3.207, 6.964], [5.518, 9.542, 5.935], [3.594, 2.254, 21.788], [10.593, 0.784, 23.181], [0.15, 6.318, 19.763], [7.089, 2.254, 21.792], [5.338, 4.741, 23.557], [5.344, 7.182, 23.608], [5.336, 8.063, 19.942], [5.345, 9.991, 23.554], [3.906, 2.706, 18.855], [6.664, 3.422, 18.468], [10.322, 4.646, 18.642], [3.6, 0.833, 19.76], [2.365, 7.874, 17.151], [0.186, 2.455, 19.262], [10.59, 4.782, 21.6], [10.588, 7.505, 21.795], [0.098, 10.033, 21.596], [9.011, 8.698, 20.051], [1.846, 9.988, 23.552], [3.451, 7.706, 18.957], [3.59, 4.782, 21.602], [2.736, 4.256, 18.482], [10.591, 2.256, 21.794], [8.242, 4.684, 18.464], [1.454, 0.829, 19.644], [3.591, 7.503, 21.798], [8.839, 4.741, 23.556], [8.542, 6.178, 19.753], [7.095, 7.501, 21.789], [1.244, 1.354, 16.276], [2.201, 4.701, 14.883], [9.685, 8.09, 15.685], [1.845, 1.93, 23.604], [3.594, 0.784, 23.179], [7.342, 1.612, 19.157], [8.837, 7.186, 23.615], [8.539, 4.653, 16.383], [4.384, 5.716, 18.236], [7.51, 8.974, 17.819], [3.597, 10.028, 21.597], [7.092, 6.035, 23.184], [8.84, 3.371, 22.083], [7.075, 1.306, 17.158], [1.73, 8.475, 20.0], [1.714, 3.437, 20.077], [7.905, 0.351, 14.742], [7.09, 0.786, 23.183], [8.841, 8.621, 22.08], [10.421, 7.54, 18.218], [1.839, 4.738, 23.556], [8.845, 9.994, 23.548], [3.205, 4.219, 16.466], [0.807, 2.336, 12.801], [1.84, 8.619, 22.08], [1.384, 2.78, 17.666], [0.552, 10.075, 17.299], [8.762, 3.109, 19.879], [5.339, 1.934, 23.61], [5.34, 3.374, 22.082], [5.344, 8.619, 22.081], [1.835, 7.18, 23.61], [7.092, 10.031, 21.599], [10.586, 6.034, 23.186], [7.281, 7.84, 19.329], [1.13, 6.399, 15.272], [1.842, 3.372, 22.08], [3.588, 6.033, 23.188], [3.609, 9.786, 18.596], [8.839, 1.934, 23.61], [7.092, 4.779, 21.601], [0.204, 9.688, 19.292], [5.94, 3.252, 15.163], [8.051, 6.454, 15.439], [6.95, 6.326, 17.815], [9.763, 1.741, 16.51], [9.617, 9.766, 13.012], [8.098, 2.594, 15.453], [2.128, 6.039, 19.342], [5.034, 2.406, 16.944], [9.266, 0.73, 19.046], [0.183, 8.139, 13.707], [4.052, 9.769, 14.145], [6.922, 5.23, 13.472], [8.792, 10.171, 16.665], [1.32, 2.84, 14.758], [3.81, 4.896, 13.817], [5.736, 5.988, 15.66], [0.703, 7.572, 16.653], [2.43, 1.228, 12.894], [9.483, 1.954, 13.663], [5.447, 4.738, 14.4], [3.62, 9.448, 16.294]]}, "notes_on_the_results": {"known_limit": "Where our DFT code holds a lanthanide's 4f shell in the core, it uses pslibrary's PAW files with an added f projector. That projector was set by agreement with VASP, so a repeat in VASP isn't wholly independent. "}, "run_times": ["melt and quench of 2 cells with the learned potential PET-MAD, 64 runs (164 atoms): 2,226 to 5,604 s each on 4 vCPUs (AMD EPYC, Intel Xeon).", "r²SCAN relaxation in our DFT code, 128 runs (164 atoms): 126 to 999 s each on 16 vCPUs (AMD EPYC, Intel Xeon).", "HSE06 single point in our DFT code, 4 runs (164 atoms): 630 to 1,630 s each on 16 vCPUs (AMD EPYC, Intel Xeon)."]}